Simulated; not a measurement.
{"formula": "AlSe", "space_group": "R-3m", "property": "relaxed structure and formation energy", "method": {"name": "r²SCAN+rVV10", "program": "dft", "known_error": "On layered crystals in our tests, it missed measured formation enthalpies by 0.08 eV per atom and volumes by 1.9% on average. Its competing phases and elements may have used any of our builds. Put on one zero, their energies agreed within 0.13 meV per atom in nine of ten, but about one magnetic run in fifty ended in another state."}, "notes": ["The hull is built from a list of measured and predicted phases of these elements, in the same method. Most of those were relaxed by a learned potential and then loosely by DFT, which in a few left the potential's cell as it was.", "The formation energy is relative to fcc Al and trigonal Se.", "The gap in r²SCAN+rVV10 is typically 20 to 30% too narrow, by our tests."], "caution": "Some of these results are doubtful; see the notes after them.", "values": {"formation_energy_eV_per_atom": -0.813, "energy_above_hull_meV_per_atom": 17, "cohesive_energy_eV_per_atom": 4.04, "band_gap_eV": 1.43, "gap_is_direct": false, "least_direct_gap_eV": 2.48, "density_g_per_cm3": 3.51, "volume_Å3_per_atom": 25.08, "magnetic_order": "none", "dimensions_of_bonding": 2, "is_polar": false, "nearest_neighbours_Å": {"Al–Se": 2.45}, "neighbours": {"Al": "3 Se at 2.45 Å and 1 Al at 2.57 Å [AlSe₃, with angles of 100°]", "Se": "3 Al at 2.45 Å"}, "lowest_mixture_of_other_formulas": [{"formula": "Al2Se3", "space_group": "Pnma", "share_of_atoms": 0.833, "formation_energy_eV_per_atom": -0.996, "structure_is_by_analogy": true}, {"formula": "Al", "share_of_atoms": 0.167}], "energy_above_that_mixture_meV_per_atom": 17}, "structure": {"cell": {"a": 3.758, "c": 24.601}, "sites": [["Al", "6c", 0, 0, 0.0522], ["Se", "6c", 0, 0, 0.2348]], "relaxed_in": "r²SCAN+rVV10", "before_relaxation": {"source": "a guess, made by putting other elements into a known structure and scaling its cell", "space_group": "R-3m", "cell": {"a": 3.863, "c": 28.478}, "sites": [["Al", "6c", 0, 0, 0.0349], ["Se", "6c", 0, 0, 0.2599]]}}, "notes_on_the_results": {"notes": ["DFT reaches this structure both by itself and after a learned potential has taken the relaxation's first steps. No distortion of lower symmetry was looked for, except any that an order of spins or orbitals brings, so the crystal may be unstable against one.", "The crystal's relaxation moved far from the starting structure.", "Through its 3 Se, Al shares corners with 6 Al (Al–Se–Al 100°).", "The strongest bonds, judged by their lengths, form layers, and the shortest contact between those is Se–Se at 3.99 Å.", "Another structure of this formula, one built by analogy with a form of GaSe, in space group R3m, lies 5 meV per atom below the crystal. That structure has a formation energy of −0.818 eV per atom and 25.0 Å³ per atom, and is listed with 4 atoms in its primitive cell. On its own mesh of k-points, that structure's gap is 1.5 eV in r²SCAN+rVV10.", "The Al₂Se₃ in the mixture lies 5 meV per atom below a measured form, which is in space group Cc (COD 2310488).", "No moments survive from a start with parallel spins.", "The band gap is indirect, from the zone-boundary point k = (0, 0, 1.5) to the zone-boundary point k = (0, 0.5, 1). The least direct gap lies at the zone-boundary point k = (0, 0, 1.5). Here k is in the reciprocal axes of the conventional cell."]}, "run_times": {"relaxation_and_ground_state": ["The learned potential PET-MAD, first guess at the structure, which DFT may not use (4 atoms): 15 s on 4 vCPUs (AMD EPYC).", "r²SCAN+rVV10 single point, 2 runs (4 atoms, 100 k-points, spin-polarised): 5 s each on 4 vCPUs (AMD EPYC).", "r²SCAN+rVV10 relaxation, 5 runs (4 atoms): from 9 s (100 k-points, 2 steps) to 24 s (64 k-points, 11 steps) on 4 vCPUs (Intel Xeon), summing to 89 s.", "r²SCAN+rVV10 single point with band energies, 2 runs (4 atoms, 100 k-points): 6 s (bands at 80 k-points) and 6 s (bands at 20 k-points) on 4 vCPUs (AMD EPYC).", "Together these used 8.4 vCPU-minutes."]}}